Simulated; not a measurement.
{"film": "amorphous InGaZnO₄ of low density (4.75 g/cm³)", "defect": "one F in place of an O", "method": "Plane-wave PAW DFT in our DFT code, at the one k-point (¼, ¼, ¼) and at the film's own fixed lattice. r²SCAN found the structures, with the middle of a smooth cutoff at 330 eV in the searches and then at 540 eV. HSE06, DD-PBE0 and HISS are single points at those structures, at 510 eV. DD-PBE0 has 1/ε∞ = 0.337 of exact exchange, by the film's calculated ε∞, and HISS is a double range-separated hybrid. An even number of electrons was relaxed without spin, and then tested for a lower magnetic state in r²SCAN, but not in the hybrids. \"HSE06, relaxed\" is no single point, but has each structure converged again in HSE06. At each charge DFT relaxed starting structures about the site. Where a first round of those gave a form of the wanted sort, with an even number of electrons, a learned potential proposed more. The lowest form of that sort was taken, which needn't be the lowest in the cell. Where hops were searched, it then settled, step by step, into any lower minimum that it reaches with its charge kept, either over less than 0.2 eV or, if that minimum is no hop away, by a way no higher than its lowest hop. The film wasn't annealed about it. At +1 it's the ion F⁻ at the chosen O's site, or within 2.5 Å of it. At −1, r²SCAN searched for a form that traps two further electrons on metals, of which one lies within 4.2 Å of that site or of the ion. Where there is none, or the level (+1/−1) lies over the conduction edge, it's a shallow donor as far as this search shows, and any such trap is at most metastable. Its starts had the ion at or beside its site, so that form and level are for an ion that has had no time to diffuse away. Parting into a neutral vacancy and a distant ion is often lower, and is estimated apart, where both were calculated. That adds the vacancy's formation energy to that of the added ion that is its cell's lowest in r²SCAN, with no interaction or barrier. Charge 0 wasn't searched, since all three traps of one electron that we tested gave it to the band in a larger cell. A formation energy has the Fermi level at the same method's conduction edge, counts F from ½F₂ and O from ½O₂ at rest, and has Kumagai and Oba's correction for a charge's images. A level (q/q′) is the Fermi level at which those charges' lowest forms tie. Unless they say otherwise, levels are counted from the same method's conduction edge in the perfect cell, with its atoms at rest, so a positive one is in the band. The valence edge is that cell's highest filled level, and a level under it means that the holes would rather be in the band. Two charges' forms may lie at different places, and what is calculated from both then includes the energy of that move. A site that has no such form, as one that traps nothing, has no value. Two sites that lead to one form count once. Each quantity is over the sites that have it in all the methods shown, if there are at least four, and a method that lacks over a fifth of its sites isn't shown. Any groups are by the metals about the defect's anion, or for a level or a filling about the O that was taken out.", "film's_making": "The film is modelled by 8 cubic, periodic and stoichiometric cells of 168 atoms, with no surface and no hydrogen of their own. A learned potential cooled each from a melt, at 10 K/ps from 1,900 to 700 K, in a swollen box that it then released, which left it less dense, with wider voids. r²SCAN relaxed the cells to zero pressure, though a cube keeps a shear stress of about 1 GPa, and aged them: it put a vacancy (neutral, and +2) or a proton at each O, or a hydride beside each metal atom, relaxed, undid that and relaxed again, and kept any form that was over 0.04 eV lower with no O–O or metal–metal bond. A wider search can still find lower ones. A sputtered or ALD film isn't made so, and its structure may differ.", "known_errors": {"levels": "At 30 sites of ten such defects in three compositions, r²SCAN's search was repeated with up to twice the starts and other random shakes. Of their 55 forms, 51 kept their energy within 0.05 eV. The other four differed by 0.3 to 0.5 eV (20 to 35% of r²SCAN's mean gap), two each way, so a search can miss a lower form. The two that fell were among the five traps beside F or Cl, so the level (+1/−1) may well be too high, there by 0.15 eV. In cells four times as large, relaxed again in r²SCAN at the lower cutoff and with no new search, 55 formation energies moved by 0.13 eV, and 39 levels by 0.12 (root mean squares; both about 9% of that gap). Those of charged added O, of two holes and of two trapped electrons moved by up to 0.5. At the same structures, 16 r²SCAN levels differed in VASP by 0.04 eV, and 47 formation energies by 0.08 (root mean squares; 3 and 6% of that gap). From each method's conduction edge, 27 two-electron levels of added O, and of N, F or Cl in an O's place, lay on average 0.60 eV higher in r²SCAN than in the RPA with G₀W₀'s edge, and 0.42 higher in HSE06 (20 and 14% of G₀W₀'s gap). DD-PBE0's and HISS's differed from the RPA's by 2 and 4% of it (root mean squares)."}, "lab_check": {"levels": "No energy or level of this defect in an amorphous film was compared with a measurement, so those and their trends with composition are unchecked. In crystals, the enthalpies of making ZnF₂ and GaF₃ from their metals' oxides and F₂, with O₂ given off, were compared with measured ones, at 298 K and with r²SCAN's harmonic modes. HSE06's were 2.5% off (0.05 eV for each F; a root mean square), within our bar of 0.2 eV, r²SCAN's and DD-PBE0's 3%, and HISS's 6%. In crystalline In₂O₃ and ZnO, r²SCAN's search found no form that traps further electrons. That agrees with measured films of In₂O₃ and (Mg,Zn)O, in which F is a shallow donor, though most of their F gives no carrier. HSE06's gap of amorphous InGaZnO₄ is 21% under measured ones, and DD-PBE0's and HISS's are 8 to 9% over."}, "density_g/cm³": 4.75, "sites": "16 in 8 cells, each an O that was chosen at random, apart from its cell's others", "of_which_are_in_a_lower_form_of_their_cell,_to_which_the_defect_led,_and_needn't_be_typical": 2, "of_which_had_their_hops_searched,_and_so_could_settle_lower": 16, "mean_gap_eV": {"r²SCAN": 1.47, "HSE06": 2.59, "DD-PBE0": 4.12, "HISS": 3.44, "HSE06, relaxed": 2.64}, "sites_with_a_form_from_r²SCAN's_search,_by_charge": {"+1": 16, "−1": 16}, "sites_with_both_even_charges,_by_the_stablest_at_the_conduction_edge": {"r²SCAN": {"+1": 16}, "HSE06": {"+1": 14, "−1": 2}, "DD-PBE0": {"−1": 14, "+1": 2}, "HISS": {"+1": 10, "−1": 6}, "HSE06, relaxed": {"+1": 13, "−1": 3}}, "the level (+1/−1) from the conduction edge, in eV": {"sites": 16, "mean": {"r²SCAN": 0.51, "HSE06": 0.29, "DD-PBE0": -0.25, "HISS": 0.11, "HSE06, relaxed": 0.25}, "standard_deviation": {"r²SCAN": 0.26, "HSE06": 0.26, "DD-PBE0": 0.27, "HISS": 0.28, "HSE06, relaxed": 0.26}, "least": {"r²SCAN": 0.16, "HSE06": -0.07, "DD-PBE0": -0.65, "HISS": -0.29, "HSE06, relaxed": -0.12}, "most": {"r²SCAN": 1.18, "HSE06": 0.94, "DD-PBE0": 0.38, "HISS": 0.72, "HSE06, relaxed": 0.9}, "note": "At 8 of the 16 the trap is shallow in r²SCAN, and a larger cell may not hold it."}, "the formation energy at charge +1, in eV": {"sites": 16, "mean": {"r²SCAN": -0.9, "HSE06": -0.7, "DD-PBE0": -0.12, "HISS": -0.41, "HSE06, relaxed": -0.66}, "standard_deviation": {"r²SCAN": 0.35, "HSE06": 0.37, "DD-PBE0": 0.38, "HISS": 0.38, "HSE06, relaxed": 0.37}, "least": {"r²SCAN": -1.71, "HSE06": -1.57, "DD-PBE0": -0.98, "HISS": -1.26, "HSE06, relaxed": -1.55}, "most": {"r²SCAN": -0.43, "HSE06": -0.2, "DD-PBE0": 0.38, "HISS": 0.09, "HSE06, relaxed": -0.16}, "HSE06's_mean_by_the_metals": {"In2": "-1.23 at 3 sites", "In2Ga": "-0.51 at 4 sites", "InGa": "-0.45 at 3 sites"}}, "the formation energy at charge −1, in eV": {"sites": 16, "mean": {"r²SCAN": 0.12, "HSE06": -0.12, "DD-PBE0": -0.63, "HISS": -0.2, "HSE06, relaxed": -0.16}, "standard_deviation": {"r²SCAN": 0.5, "HSE06": 0.54, "DD-PBE0": 0.55, "HISS": 0.58, "HSE06, relaxed": 0.54}, "least": {"r²SCAN": -0.77, "HSE06": -1.07, "DD-PBE0": -1.67, "HISS": -1.3, "HSE06, relaxed": -1.1}, "most": {"r²SCAN": 0.93, "HSE06": 0.69, "DD-PBE0": 0.2, "HISS": 0.62, "HSE06, relaxed": 0.65}, "HSE06's_mean_by_the_metals": {"GaZn": "-0.02 at 3 sites", "InGa": "-0.20 at 5 sites"}, "note": "At 8 of the 16 the trap is shallow in r²SCAN, and a larger cell may not hold it."}, "the Fermi level at which the ion at charge +1 would take two electrons and part into a neutral vacancy and a distant ion, from the conduction edge, in eV": {"sites": 13, "mean": {"r²SCAN": 0.45, "HSE06": 0.25, "DD-PBE0": -0.32, "HISS": 0.02, "HSE06, relaxed": 0.21}, "standard_deviation": {"r²SCAN": 0.22, "HSE06": 0.25, "DD-PBE0": 0.26, "HISS": 0.27, "HSE06, relaxed": 0.25}, "least": {"r²SCAN": -0.05, "HSE06": -0.34, "DD-PBE0": -0.92, "HISS": -0.58, "HSE06, relaxed": -0.38}, "most": {"r²SCAN": 0.71, "HSE06": 0.55, "DD-PBE0": 0.02, "HISS": 0.39, "HSE06, relaxed": 0.52}}, "the energy of filling the same site's vacancy from ½F₂, from charge 0 to +1, with electrons at the conduction edge, in eV": {"sites": 13, "mean": {"r²SCAN": -4.45, "HSE06": -4.09, "DD-PBE0": -3.68, "HISS": -4.23, "HSE06, relaxed": -4.06}, "standard_deviation": {"r²SCAN": 0.42, "HSE06": 0.45, "DD-PBE0": 0.46, "HISS": 0.47, "HSE06, relaxed": 0.45}, "least": {"r²SCAN": -5.11, "HSE06": -4.87, "DD-PBE0": -4.49, "HISS": -5.06, "HSE06, relaxed": -4.83}, "most": {"r²SCAN": -3.63, "HSE06": -3.19, "DD-PBE0": -2.75, "HISS": -3.28, "HSE06, relaxed": -3.16}}, "the energy of filling the same site's vacancy from ½F₂, from charge +2 to +1, with electrons at the conduction edge, in eV": {"sites": 11, "mean": {"r²SCAN": -4.94, "HSE06": -4.99, "DD-PBE0": -5.78, "HISS": -5.68, "HSE06, relaxed": -5.01}, "standard_deviation": {"r²SCAN": 0.46, "HSE06": 0.48, "DD-PBE0": 0.52, "HISS": 0.55, "HSE06, relaxed": 0.48}, "least": {"r²SCAN": -5.79, "HSE06": -5.9, "DD-PBE0": -6.71, "HISS": -6.64, "HSE06, relaxed": -5.92}, "most": {"r²SCAN": -4.26, "HSE06": -4.43, "DD-PBE0": -5.14, "HISS": -4.95, "HSE06, relaxed": -4.45}, "note": "Those that have it needn't be typical."}}